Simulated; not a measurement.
{"material": "amorphous As₃₁Ge₇Se₆₂", "nominal_atomic_percent": {"As": 31.0, "Ge": 7.0, "Se": 62.0}, "how_its_cells_were_made": "A learned potential (a NEP) cooled 6 melts of about 100 atoms (starting temperature 1200 K) at 0.7 K/ps, under 0.3 GPa, and another, PET-MAD, annealed them. VASP, in r²SCAN+rVV10 without spin, then relaxed each glass's atoms and volume at 0 K. The melts were cooled under a load, which was chosen to bring six trial glasses near their measured densities. So fast a quench leaves more disorder than a real glass has, and the composition may really crystallise or unmix.", "cell": "Number 6 of 6. One cell's values scatter about the glass's.", "atoms_in_the_cell": {"As": 32, "Ge": 7, "Se": 64}, "structure": {"method": "A learned potential's quench, last relaxed in r²SCAN+rVV10 by our DFT code.", "cubic_cell_side_angstrom": 14.628, "positions_angstrom": {"As": [[0.65, 11.09, 8.04], [11.47, 8.38, 2.37], [13.48, 10.62, 2.74], [9.78, 13.82, 9.87], [9.97, 8.87, 10.49], [13.94, 0.03, 8.44], [8.16, 14.49, 3.32], [8.26, 8.44, 3.14], [10.99, 1.14, 13.65], [12.27, 3.3, 6.15], [4.1, 4.8, 4.36], [1.79, 9.52, 5.01], [0.46, 7.0, 8.87], [9.49, 7.49, 13.49], [5.23, 10.85, 0.65], [7.7, 8.29, 9.68], [5.57, 2.03, 3.5], [1.76, 8.35, 10.57], [1.42, 0.72, 13.02], [5.65, 2.49, 11.49], [13.09, 13.2, 11.8], [0.83, 3.75, 0.34], [4.48, 3.46, 8.16], [14.53, 12.99, 0.53], [13.74, 3.56, 9.08], [8.3, 8.04, 6.38], [1.54, 1.82, 5.55], [1.98, 10.73, 14.53], [2.74, 10.21, 9.25], [4.62, 6.91, 8.66], [3.31, 1.67, 2.42], [12.9, 10.39, 5.19]], "Ge": [[12.07, 5.31, 3.69], [13.87, 6.39, 0.81], [4.12, 13.12, 12.51], [8.29, 0.01, 6.67], [6.3, 13.61, 9.24], [7.2, 4.9, 12.88], [5.17, 7.95, 3.99]], "Se": [[10.18, 13.96, 2.13], [5.82, 4.3, 2.74], [10.47, 6.15, 2.16], [11.21, 5.5, 5.87], [13.56, 9.72, 11.05], [10.15, 13.42, 7.5], [0.16, 5.23, 10.47], [13.04, 8.24, 9.27], [14.25, 0.27, 6.1], [3.75, 0.52, 13.7], [13.97, 6.68, 3.2], [11.34, 12.09, 10.51], [2.36, 0.12, 4.04], [0.7, 1.75, 9.44], [9.52, 9.54, 1.42], [7.93, 12.32, 10.36], [5.37, 3.61, 13.63], [3.62, 3.21, 10.4], [3.67, 1.65, 6.78], [2.11, 11.84, 12.34], [6.99, 1.24, 1.72], [11.0, 8.97, 4.78], [5.21, 12.69, 7.38], [7.3, 1.07, 8.57], [12.84, 8.26, 14.42], [3.8, 9.11, 14.46], [3.05, 5.33, 7.63], [1.02, 9.68, 2.69], [6.18, 6.84, 5.82], [8.74, 6.61, 8.29], [7.05, 7.23, 13.15], [10.14, 2.91, 12.25], [7.42, 10.46, 4.31], [7.15, 4.25, 10.62], [1.38, 3.1, 12.73], [8.92, 14.6, 13.36], [0.25, 0.74, 0.53], [13.05, 4.23, 0.29], [1.46, 6.08, 0.03], [3.68, 8.83, 7.52], [3.13, 6.87, 3.57], [9.07, 12.87, 0.39], [2.24, 3.67, 3.22], [13.88, 13.0, 2.83], [7.72, 9.85, 7.79], [6.35, 7.69, 1.94], [1.58, 11.76, 5.88], [6.58, 13.36, 5.55], [0.03, 8.41, 12.65], [10.35, 6.67, 11.39], [14.4, 8.62, 5.92], [6.01, 11.93, 13.19], [12.65, 3.02, 3.78], [3.33, 12.21, 1.26], [12.38, 12.63, 14.05], [3.77, 7.16, 10.9], [9.55, 9.78, 12.69], [12.44, 0.88, 11.7], [1.16, 13.22, 9.07], [5.07, 10.31, 4.22], [9.3, 4.33, 13.94], [9.08, 1.43, 4.94], [4.22, 13.9, 10.26], [14.42, 4.23, 6.87]]}}, "density": {"method": "The volume that VASP's r²SCAN+rVV10 gave after the learned potential's quench.", "known_error": "It was about 4% under the measured density in 32 chalcogenide glasses and films.", "g_per_cm3": 4.22}, "thermal_conductivity": {"method": "Calculated by the harmonic theory of Allen and Feldman, in r²SCAN+rVV10 without spin, by our plane-wave PAW DFT code. That relaxed the cell's atoms again at its volume, to 0.003 eV/Å, and found its force constants by perturbation theory, at 300 eV and Γ. They were interpolated to 4×4×4 wavevectors, with the long-ranged forces of the Born charges. A mode's diffusivity sums its couplings to the others by the heat flux, and we gave that sum's delta function a Gaussian's standard deviation of 0.38 meV, which is four spacings of the lower half of the modes. The modes have Bose–Einstein statistics, and the structure is frozen at every temperature. Anharmonicity, the long free paths of sound waves, any electrons' heat and a film's interfaces are left out.", "known_error": "It usually reads low, and it failed its check on changes. For about 35 chalcogenide glasses and films at room temperature, it gave a median of about 0.75 of the measured value, and 0.6 to 1.15 for eight in ten. Most bulk selenides read about 0.7, as did Ge₂Sb₂Te₅, the best-measured film, while one laboratory's films and two Te-rich glasses mostly read high. It followed the changes among bulk Ge–Ga–Se glasses, but among like tellurides it did worse than assuming none. Other temperatures are unchecked, and many such glasses soften or crystallise below 600 K.", "at_300_k_w_per_m_k": 0.132, "along_x_y_and_z_at_300_k_w_per_m_k": [0.109, 0.14, 0.147], "by_temperature_w_per_m_k": {"100 K": 0.118, "150 K": 0.126, "200 K": 0.129, "250 K": 0.131, "300 K": 0.132, "400 K": 0.133, "500 K": 0.134, "600 K": 0.134}}, "dielectric_response": {"method": "Perturbation theory in r²SCAN+rVV10 by our DFT code, on one shifted k-point, with the ions' part from the harmonic modes at Γ. One soft mode can dominate that part in a cell.", "known_error": "These weren't checked against measurements, and defect levels in a quenched cell's gap can inflate them. In 99 chalcogenide cells the electronic constant was a median 6% above that of a method in VASP, and the static one 9%.", "electronic_dielectric_constant": 7.53, "static_dielectric_constant": 10.6, "mean_born_charges_e": {"As": 1.57, "Ge": 2.32, "Se": -1.04}}, "run_times": ["r²SCAN+rVV10 relaxation, perturbation theory with a field and Allen–Feldman sums in our DFT code (103 atoms): 1,173 s on 16 vCPUs (AMD EPYC)."]}